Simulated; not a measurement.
{"formula": "HfAlB4", "space_group": "P6/mmm", "property": "Bader charges", "method": {"name": "r²SCAN, with Bader's analysis of the density", "program": "our DFT code", "known_error": "In our tests on over 100 crystals, our DFT code's and VASP's mean charges of an element differed by 0.01 e in the median, and by about 0.3 e at most, in perchlorates, where our DFT code's match a calculation with all the electrons."}, "notes": ["A Bader charge is not an oxidation state: in a salt it's usually smaller, and in an alloy it also counts how the atoms share the space.", "Our own script averages the atoms' charges, and gives any maximum of the density on a bond between two like atoms of a non-metal or metalloid to those atoms.", "Electrons between the atoms, as in an electride, count as an atom's unless the density has a maximum there.", "The values leave out spin–orbit coupling."], "structure": {"cell": {"a": 3.042, "c": 6.893}, "sites": [["Hf", "1a", 0, 0, 0], ["Al", "1b", 0, 0, 0.5], ["B", "4h", "1/3", "2/3", 0.2654]], "relaxed_in": "r²SCAN", "starting_structure": "a calculated one from the Open Quantum Materials Database"}, "values": {"mean_charges_e": {"Hf": 1.57, "Al": 2.36, "B": -0.98}, "mean_basin_volumes_Å3": {"Hf": 11.8, "Al": 4.2, "B": 9.8}}, "ground_state": {"method": "r²SCAN", "program": "our DFT code", "energy_above_hull_meV_per_atom": 91, "magnetic_order": "none"}, "run_times": {"this_property": ["Our DFT code, r²SCAN single point with Bader charges (6 atoms, 1,792 k-points): 18 s on 4 vCPUs (Intel Xeon)."]}}